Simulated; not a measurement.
{"formula": "ZnS", "space_group": "P3m1", "property": "Bader charges", "method": {"name": "r²SCAN, with Bader's analysis of the density", "program": "our DFT code", "known_error": "In our tests on over 100 crystals, our DFT code's and VASP's mean charges of an element differed by 0.01 e in the median, and by about 0.3 e at most, in perchlorates, where our DFT code's match a calculation with all the electrons."}, "notes": ["A Bader charge is not an oxidation state: in a salt it's usually smaller, and in an alloy it also counts how the atoms share the space.", "Our own script averages the atoms' charges, and gives any maximum of the density on a bond between two like atoms of a non-metal or metalloid to those atoms.", "The remaining notes are on the crystal's structure and ground state.", "The gap in r²SCAN is typically 20 to 30% too narrow, by our tests."], "structure": {"cell": {"a": 3.81, "c": 87.153}, "sites": [["Zn", "1a", 0, 0, 0], ["Zn", "1a", 0, 0, 0.0715], ["Zn", "1a", 0, 0, 0.1786], ["Zn", "1a", 0, 0, 0.2501], ["Zn", "1a", 0, 0, 0.3572], ["Zn", "1a", 0, 0, 0.4643], ["Zn", "1a", 0, 0, 0.5714], ["Zn", "1a", 0, 0, 0.6786], ["Zn", "1a", 0, 0, 0.7858], ["Zn", "1a", 0, 0, 0.8929], ["Zn", "1b", "1/3", "2/3", 0.0358], ["Zn", "1b", "1/3", "2/3", 0.1429], ["Zn", "1b", "1/3", "2/3", 0.2858], ["Zn", "1b", "1/3", "2/3", 0.3929], ["Zn", "1b", "1/3", "2/3", 0.5], ["Zn", "1b", "1/3", "2/3", 0.6071], ["Zn", "1b", "1/3", "2/3", 0.75], ["Zn", "1b", "1/3", "2/3", 0.8215], ["Zn", "1b", "1/3", "2/3", 0.9286], ["Zn", "1c", "2/3", "1/3", 0.1072], ["Zn", "1c", "2/3", "1/3", 0.2144], ["Zn", "1c", "2/3", "1/3", 0.3215], ["Zn", "1c", "2/3", "1/3", 0.4286], ["Zn", "1c", "2/3", "1/3", 0.5357], ["Zn", "1c", "2/3", "1/3", 0.6428], ["Zn", "1c", "2/3", "1/3", 0.7143], ["Zn", "1c", "2/3", "1/3", 0.8572], ["Zn", "1c", "2/3", "1/3", 0.9643], ["S", "1a", 0, 0, 0.0447], ["S", "1a", 0, 0, 0.1518], ["S", "1a", 0, 0, 0.2233], ["S", "1a", 0, 0, 0.3304], ["S", "1a", 0, 0, 0.4375], ["S", "1a", 0, 0, 0.5446], ["S", "1a", 0, 0, 0.6518], ["S", "1a", 0, 0, 0.7589], ["S", "1a", 0, 0, 0.8661], ["S", "1a", 0, 0, 0.9732], ["S", "1b", "1/3", "2/3", 0.0089], ["S", "1b", "1/3", "2/3", 0.1161], ["S", "1b", "1/3", "2/3", 0.259], ["S", "1b", "1/3", "2/3", 0.3661], ["S", "1b", "1/3", "2/3", 0.4732], ["S", "1b", "1/3", "2/3", 0.5803], ["S", "1b", "1/3", "2/3", 0.7232], ["S", "1b", "1/3", "2/3", 0.7947], ["S", "1b", "1/3", "2/3", 0.9018], ["S", "1c", "2/3", "1/3", 0.0804], ["S", "1c", "2/3", "1/3", 0.1875], ["S", "1c", "2/3", "1/3", 0.2947], ["S", "1c", "2/3", "1/3", 0.4018], ["S", "1c", "2/3", "1/3", 0.5089], ["S", "1c", "2/3", "1/3", 0.616], ["S", "1c", "2/3", "1/3", 0.6876], ["S", "1c", "2/3", "1/3", 0.8304], ["S", "1c", "2/3", "1/3", 0.9375]], "relaxed_in": "r²SCAN", "starting_structure": "a calculated one from the Materials Project"}, "values": {"mean_charges_e": {"Zn": 0.96, "S": -0.96}, "mean_basin_volumes_Å3": {"Zn": 13.1, "S": 26.0}}, "ground_state": {"method": "r²SCAN", "program": "our DFT code", "energy_above_hull_meV_per_atom": 0, "magnetic_order": "none"}, "run_times": {"this_property": ["Our DFT code, r²SCAN single point with Bader charges (56 atoms, 100 k-points): 3.9 min on 16 vCPUs (Intel Xeon)."]}}